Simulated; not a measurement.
{"formula": "MgZnO2", "space_group": "Pmc2_1", "property": "a dopant's or impurity's charge states, levels and formation energy", "of": {"defect": "Pb on Zn's site"}, "series": ["Guests on Zn's site in MgZnO2 (Pmc2_1)", "Pb on Zn's site in different crystals"], "results": {"r²SCAN": {"method": {"name": "r²SCAN supercell at one k-point, searched from several starting structures in PBEsol, corrected for its size, and set against HSE06's band edges, with the energies of the states that are stable or nearly so from a larger supercell of 160 atoms", "program": "VASP 6.6.1 for the supercells and the alignment of the band edges, and our DFT code for the host's permittivities, gap in HSE06 and competing phases, with our own scripts for the search, the relaxations and the size correction", "known_error": "As it's run here, against 16 measured levels of s and p elements on a site (12 in Si or Ge), this method was 0.09 eV off on average, or 7% of the gap (34% at worst), where guessing mid-gap is 31% off. That passed our mark. It gave no value for 2 more. The tests of the method as it's run here weren't blind: the calculation, and our rules for which values count, were refined after results on those cases had been seen, though nothing was fitted to them. Formation energies were checked only for 8 interstitial 3d metals in Si, and were 0.43 eV (16%) from measured ones on average, and mostly too low.", "formation_energies": "They are VASP's, all lowered by 0.04 eV, which is our DFT code's difference from it on single points at a charge of +1, each with its own elements. That is because VASP's PAW files here are lighter."}, "values": {"host_band_gap_in_HSE06_eV": 3.87, "stable_charges": [2, 1, 0], "further_charges_may_be_stable": true, "transition_levels": [{"charges": "+2/+1", "above_valence_band_eV": 1.35, "below_conduction_band_eV": 2.51}, {"charges": "+1/0", "above_valence_band_eV": 2.06, "below_conduction_band_eV": 1.81}], "formation_energy_with_fermi_level_at_valence_band_top_eV": {"+2": -1.91, "+1": -0.55, "0": 1.51}, "formation_energy_with_fermi_level_in_mid_gap_eV": 1.38, "growth_for_these_energies": {"favours_the_defect": "most", "chemical_potentials_from_elements_at_0_K_eV": {"Pb": 0.0, "Zn": -0.79}, "in_equilibrium_with": ["the phases into which the crystal would decompose, in its place", "solid PbO from the Materials Project", "solid ZnO from the Materials Project"]}, "unpaired_electrons": {"+2": 0, "+1": 1, "0": 0}, "capture_of_a_carrier": {"charge_before": 0, "captures": "hole", "zero_phonon_line_eV": 2.06, "relaxation_energy_eV": 0.7, "mean_phonon_energy_meV": 53, "huang_rhys_factor": 13.2, "classical_barrier_to_nonradiative_capture_eV": 0.65, "emission_peak_if_radiative_eV": 1.36, "emission_width_at_300_K_eV": 0.52}}, "bader_charges": {"method": "Bader's partition of r²SCAN's density in our DFT code, on VASP's structures and spins, in units of e. They are usually much smaller than formal charges.", "by_the_cell's_charge": {"+2": {"guest": 1.96, "atom_that_it_replaces": 1.27, "nearest_neighbours": [{"element": "O", "count": 4, "mean_charge": -1.33, "in_the_perfect_crystal": -1.5}]}, "+1": {"guest": 1.56, "atom_that_it_replaces": 1.27, "nearest_neighbours": [{"element": "O", "count": 4, "mean_charge": -1.39, "in_the_perfect_crystal": -1.5}]}, "0": {"guest": 1.26, "atom_that_it_replaces": 1.27, "nearest_neighbours": [{"element": "O", "count": 4, "mean_charge": -1.48, "in_the_perfect_crystal": -1.5}]}}}, "second_code": {"method": "Our DFT code repeated the stable states in r²SCAN as single points on VASP's structures and spins, with its own PAW files and its own energies of the elements. It then searched each for a lower electronic state, with the spin free and the atoms held. The structures, the band edges, any change in a larger supercell and any hydrogen-like estimate are taken from the first calculation, so those aren't checked.", "levels_above_valence_band": {"(+2/+1)": {"VASP_eV": 1.35, "dft_eV": 1.41, "difference_as_percent_of_the_gap": 1.4}, "(+1/0)": {"VASP_eV": 2.06, "dft_eV": 2.1, "difference_as_percent_of_the_gap": 1.1}}, "formation_energy_from_the_elements_in_mid_gap": {"VASP_eV": 2.21, "dft_eV": 2.17, "difference_as_percent": -2.0}, "search_by_charge": {"+2": "It found no state more than 0.05 eV lower.", "+1": "It found no state more than 0.05 eV lower.", "0": "It found no state more than 0.05 eV lower."}}, "g0w0": {"method": "Our DFT code ran G₀W₀ from r²SCAN, without spin–orbit coupling, on the host's own cell, with a k-mesh of 4×3×3, and on the defect's closed shells, with the supercell's 64 sites and one k-point. A closed shell's quasiparticle gives the level with the atoms held, and our own code corrects that for the cell's size, taking its charge as a point. VASP's energy of the relaxation that follows is added where an electron leaves, and subtracted where one arrives. A level that takes several electrons at once is the mean of its steps. These levels weren't converged in the cell's size or checked against measurements, and a d or f level can depend strongly on the functional from which G₀W₀ starts.", "host's_gap_eV": 4.8, "levels": {"(+2/+1)": {"r²SCAN's_level_as_percent_of_HSE06's_gap": 35, "G₀W₀'s_level_above_its_valence_band_eV": 1.69, "as_percent_of_its_gap": 35, "steps": [{"from_charge": 2, "to_charge": 1, "G₀W₀'s_level_with_the_atoms_held_eV": 2.56, "r²SCAN's_relaxation_energy_eV": 0.88, "change_in_a_larger_supercell_eV": 0.02}]}, "(+1/0)": {"r²SCAN's_level_as_percent_of_HSE06's_gap": 53, "G₀W₀'s_level_above_its_valence_band_eV": 2.45, "as_percent_of_its_gap": 51, "steps": [{"from_charge": 0, "to_charge": 1, "G₀W₀'s_level_with_the_atoms_held_eV": 1.75, "r²SCAN's_relaxation_energy_eV": 0.7, "change_in_a_larger_supercell_eV": -0.01}]}}}}, "HSE06": {"method": {"name": "HSE06 supercell at one k-point, with the atoms relaxed from where r²SCAN left them after a search in PBEsol, and corrected for its size, with r²SCAN's changes of energy in a larger supercell of 160 atoms", "program": "Our DFT code, after the semilocal runs in VASP 6.6.1, with our own scripts for the search, the relaxations and the size correction", "known_error": "As it's run here, against 18 measured levels of s and p elements on a site (13 in Si or Ge), this method was 0.08 eV off on average, or 9% of the gap (36% at worst), and mostly too high, where guessing mid-gap is 32% off. That passed our mark. The tests of the method as it's run here weren't blind: the calculation, and our rules for which values count, were refined after results on those cases had been seen, though nothing was fitted to them."}, "values": {"host_band_gap_eV": 3.87, "stable_charges": [2, 1, 0], "further_charges_may_be_stable": true, "transition_levels": [{"charges": "+2/+1", "above_valence_band_eV": 1.46, "below_conduction_band_eV": 2.4}, {"charges": "+1/0", "above_valence_band_eV": 2.09, "below_conduction_band_eV": 1.77}], "capture_of_a_carrier": {"charge_before": 0, "captures": "hole", "zero_phonon_line_eV": 2.09, "relaxation_energy_eV": 0.86, "mean_phonon_energy_meV": 57, "huang_rhys_factor": 15.3, "classical_barrier_to_nonradiative_capture_eV": 0.44, "emission_peak_if_radiative_eV": 1.23, "emission_width_at_300_K_eV": 0.58}}}, "DD-RSH-CAM": {"method": {"name": "DD-RSH-CAM supercell at one k-point, with the atoms relaxed from where r²SCAN left them after a search in PBEsol, and corrected for its size, with r²SCAN's changes of energy in a larger supercell of 160 atoms", "program": "Our DFT code, after the semilocal runs in VASP 6.6.1, with our own scripts for the search, the relaxations and the size correction", "known_error": "As it's run here, against 16 measured levels of s and p elements on a site (13 in Si or Ge), this method was 0.10 eV off on average, or 10% of the gap (42% at worst), and mostly too high, where guessing mid-gap is 31% off. That passed our mark. It gave no value for 2 more. The tests of the method as it's run here weren't blind: the calculation, and our rules for which values count, were refined after results on those cases had been seen, though nothing was fitted to them."}, "values": {"host_band_gap_eV": 5.73, "stable_charges": [2, 1, 0], "further_charges_may_be_stable": true, "transition_levels": [{"charges": "+2/+1", "above_valence_band_eV": 2.83, "below_conduction_band_eV": 2.91}, {"charges": "+1/0", "above_valence_band_eV": 3.46, "below_conduction_band_eV": 2.27}], "capture_of_a_carrier": {"charge_before": 2, "captures": "electron", "zero_phonon_line_eV": 2.91, "relaxation_energy_eV": 1.11, "mean_phonon_energy_meV": 71, "huang_rhys_factor": 15.6, "classical_barrier_to_nonradiative_capture_eV": 0.73, "emission_peak_if_radiative_eV": 1.8, "emission_width_at_300_K_eV": 0.7}}}}, "agreement": "The functionals r²SCAN, HSE06 and DD-RSH-CAM agree that this defect can turn positive (a donor level), and that it is stable at a charge of +2, +1 and 0. A level counts here however deep it is, and needn't dope the crystal. Further charges may be stable in each. Of the levels that can be compared, (+2/+1) differs most: r²SCAN, HSE06 and DD-RSH-CAM put it 35%, 38% and 49% of the way up their gaps, and differ by 14% of the gap. These results aren't independent: the hybrids start from r²SCAN's structures and spins, or from each other's, and try no other charge, and r²SCAN takes HSE06's band edges.", "formation_energy_from_the_elements_in_mid_gap": {"about": "The guest comes from its element at 0 K, and any atom that it replaces returns to its own, so no compound limits their chemical potentials. The Fermi level is in the middle of HSE06's gap, and each method has its own lowest charge there. The elements have r²SCAN's structures and magnetic orders in each method, but for weak moments and moves worth under 0.05 eV, and any change that r²SCAN found in a larger supercell is added in each. Unless it's noted otherwise, the r²SCAN and rev-vdW-DF2 values are VASP's, shifted by our DFT code's difference from it on single points in r²SCAN. The HSE06 value comes from the same code and supercells as its levels, with no dispersion forces. The rev-vdW-DF2 value comes from single points in VASP on r²SCAN's structures and spins, at each charge within 0.5 eV of the lowest in r²SCAN. HSE06's and rev-vdW-DF2's formation energies haven't been checked against measurements.", "r²SCAN": {"program": "VASP, shifted towards our DFT code", "charge": 1, "energy_eV": 2.17}, "HSE06": {"program": "our DFT code", "charge": 1, "energy_eV": 2.54, "by_charge_with_fermi_level_at_valence_band_top_eV": {"+2": -0.86, "+1": 0.6, "0": 2.7}}, "rev-vdW-DF2": {"program": "VASP, shifted towards our DFT code", "charge": 1, "energy_eV": 2.1}, "agreement": {"on_the_sign": "they agree", "spread_eV": 0.44, "spread_as_percent_of_the_mean_size": 19}}, "explaining_quantities": {"about": "These are for the first supercell, and the charges that came out stable, except those whose energy is only an estimate. Each functional relaxes from the last one's structure, and stops once it's predicted to gain under 8 meV more (16 in r²SCAN, after its first step), so distances may be a few hundredths of an Å off its own minimum, or still the last one's. One k-point can split bonds that should be equal, by as much as 6% for a soft centre in a narrow gap, and so a splitting of that size doesn't show a real distortion. A guest's move off its site may be false too. Orbitals are Kohn–Sham ones at the supercell's one k-point, which misses the band edges, and count from that functional's own valence-band top with no correction for the cell's charge, so they aren't transition levels. The nearest atoms needn't all be bonded.", "host_band_edges_on_r²SCAN's_structure_with_the_mean_potentials_aligned": {"r²SCAN": {"valence_band_top_eV": 0.0, "conduction_band_bottom_eV": 2.66}, "HSE06": {"valence_band_top_eV": -0.92, "conduction_band_bottom_eV": 2.95}}, "host_static_permittivity_in_r²SCAN_principal_values": [6.5, 6.9, 7.7], "r²SCAN": {"moments_and_shares": "within VASP's atomic spheres", "nearest_atoms_of_the_replaced_atom_Å": {"O": [1.97, 1.98, 1.98, 1.99]}, "by_charge": {"+2": {"nearest_atoms_Å": {"O": [2.07, 2.08, 2.08, 2.11]}, "guest_off_its_site_Å": 0.09, "largest_move_of_a_host_atom_Å": 0.17, "the_cell's_moment_μB": 0, "highest_filled_orbital": {"eV": -0.14, "percent_on_the_guest": 0}, "lowest_empty_orbital": {"eV": 1.46, "percent_on_the_guest": 27}}, "+1": {"nearest_atoms_Å": {"O": [2.18, 2.18, 2.19, 2.23]}, "guest_off_its_site_Å": 0.03, "largest_move_of_a_host_atom_Å": 0.22, "the_cell's_moment_μB": 1, "moment_on_the_guest_μB": 0.16, "highest_filled_orbital": {"eV": 0.93, "percent_on_the_guest": 25}, "lowest_empty_orbital": {"eV": 1.66, "percent_on_the_guest": 25}}, "0": {"no_atom_moved_in_this_functional": true, "nearest_atoms_Å": {"O": [2.3, 2.31, 2.31, 2.36]}, "guest_off_its_site_Å": 0.05, "largest_move_of_a_host_atom_Å": 0.42, "the_cell's_moment_μB": 0, "highest_filled_orbital": {"eV": 1.24, "percent_on_the_guest": 21}, "lowest_empty_orbital": {"eV": 3.68, "percent_on_the_guest": 5}}}}, "HSE06": {"moments_and_shares": "Hirshfeld's and Voronoi's, in our DFT code", "nearest_atoms_of_the_replaced_atom_Å": {"O": [1.97, 1.98, 1.98, 1.99]}, "by_charge": {"+2": {"nearest_atoms_Å": {"O": [2.05, 2.05, 2.06, 2.08]}, "guest_off_its_site_Å": 0.08, "largest_move_of_a_host_atom_Å": 0.16, "the_cell's_moment_μB": 0, "highest_filled_orbital": {"eV": -0.16, "percent_on_the_guest": 0}, "lowest_empty_orbital": {"eV": 2.88, "percent_on_the_guest": 26}}, "+1": {"nearest_atoms_Å": {"O": [2.17, 2.17, 2.18, 2.2]}, "guest_off_its_site_Å": 0.03, "largest_move_of_a_host_atom_Å": 0.21, "the_cell's_moment_μB": 1, "moment_on_the_guest_μB": 0.22, "highest_filled_orbital": {"eV": 1.51, "percent_on_the_guest": 27}, "lowest_empty_orbital": {"eV": 3.0, "percent_on_the_guest": 24}}, "0": {"nearest_atoms_Å": {"O": [2.27, 2.28, 2.29, 2.39]}, "guest_off_its_site_Å": 0.02, "largest_move_of_a_host_atom_Å": 0.42, "the_cell's_moment_μB": 0, "highest_filled_orbital": {"eV": 1.72, "percent_on_the_guest": 22}, "lowest_empty_orbital": {"eV": 4.9, "percent_on_the_guest": 3}}}}, "DD-RSH-CAM": {"moments_and_shares": "Hirshfeld's and Voronoi's, in our DFT code", "nearest_atoms_of_the_replaced_atom_Å": {"O": [1.98, 1.98, 1.98, 1.99]}, "by_charge": {"+2": {"nearest_atoms_Å": {"O": [2.02, 2.03, 2.03, 2.06]}, "guest_off_its_site_Å": 0.07, "largest_move_of_a_host_atom_Å": 0.15, "the_cell's_moment_μB": 0, "highest_filled_orbital": {"eV": -0.22, "percent_on_the_guest": 0}, "lowest_empty_orbital": {"eV": 5.0, "percent_on_the_guest": 26}}, "+1": {"nearest_atoms_Å": {"O": [2.15, 2.15, 2.17, 2.19]}, "guest_off_its_site_Å": 0.02, "largest_move_of_a_host_atom_Å": 0.18, "the_cell's_moment_μB": 1, "moment_on_the_guest_μB": 0.21, "highest_filled_orbital": {"eV": 2.06, "percent_on_the_guest": 31}, "lowest_empty_orbital": {"eV": 5.1, "percent_on_the_guest": 24}}, "0": {"nearest_atoms_Å": {"O": [2.28, 2.28, 2.28, 2.38]}, "guest_off_its_site_Å": 0.05, "largest_move_of_a_host_atom_Å": 0.43, "the_cell's_moment_μB": 0, "highest_filled_orbital": {"eV": 2.27, "percent_on_the_guest": 26}, "lowest_empty_orbital": {"eV": 6.79, "percent_on_the_guest": 3}}}}}, "structure": {"host": {"relaxed_in": "r²SCAN", "relaxed_by": "our DFT code", "cell": {"a": 3.265, "b": 5.614, "c": 5.153}, "sites": [["Mg", "2a", 0, 0.1706, 0], ["Zn", "2b", 0.5, 0.333, 0.5002], ["O", "2a", 0, 0.1638, 0.6163], ["O", "2b", 0.5, 0.3324, 0.1146]], "starting_structure": "an ordered model of a disordered alloy, made by putting other elements into a structure from the Materials Project or the Crystallography Open Database and relaxing it with the learned potential PET-OMat"}, "defect_in_r²SCAN": {"supercell_vectors_Å": [[-6.529, 5.614, 5.153], [-6.529, 5.614, -5.153], [-6.529, -5.614, 5.153]], "the_16_nearest_atoms_from_the_guest_by_charge_Å": {"+2": [["O", 0.0, 2.0, 0.52], ["O", -1.73, -1.0, 0.56], ["O", 1.74, -1.0, 0.56], ["O", 0.0, 0.0, -2.11], ["O", 0.0, 0.01, 2.9], ["Mg", -1.69, -0.95, 2.59], ["Mg", 1.69, -0.95, 2.59], ["Zn", 0.0, 1.97, 2.62], ["Mg", -1.69, 2.88, -0.11], ["Mg", 1.69, 2.89, -0.11], ["Mg", 1.67, -2.91, -0.12], ["Mg", -1.67, -2.91, -0.12], ["Mg", -1.67, -0.93, -2.76], ["Mg", 1.67, -0.93, -2.76], ["Zn", 0.0, 1.97, -2.75], ["Zn", -3.39, 0.04, -0.12]], "+1": [["O", -1.8, -1.03, 0.67], ["O", 1.8, -1.03, 0.67], ["O", 0.0, 2.1, 0.63], ["O", 0.0, 0.03, -2.23], ["O", 0.0, 0.02, 3.04], ["Mg", -1.68, -0.93, 2.66], ["Mg", 1.68, -0.93, 2.66], ["Zn", 0.0, 1.97, 2.64], ["Mg", -1.67, -0.92, -2.71], ["Mg", 1.67, -0.92, -2.71], ["Mg", 1.68, -2.88, -0.04], ["Mg", -1.67, -2.88, -0.04], ["Zn", 0.0, 1.98, -2.68], ["Zn", -3.34, 0.02, -0.03], ["Zn", 3.34, 0.02, -0.03], ["Mg", -1.68, 2.9, -0.03]], "0": [["O", 0.01, 2.18, 0.73], ["O", 1.87, -1.08, 0.8], ["O", -1.87, -1.09, 0.8], ["O", 0.01, 0.01, -2.36], ["O", 0.01, 0.01, 3.16], ["Zn", 0.01, 1.95, -2.63], ["Mg", -1.67, -0.92, -2.68], ["Zn", -3.29, 0.01, 0.04], ["Mg", 1.68, -0.93, -2.68], ["Zn", 3.3, 0.01, 0.04], ["Zn", 0.01, 1.94, 2.68], ["Mg", -1.69, -2.87, 0.04], ["Mg", 1.7, -2.86, 0.04], ["Mg", -1.65, 2.91, 0.04], ["Mg", -1.67, -0.94, 2.74], ["Mg", 1.68, -0.94, 2.74]]}}}, "notes": {"on all the methods": ["Charges from +2 to 0 were calculated, in a supercell of 64 atoms whose images lie 10.0 Å apart. There, at one mean-value k-point, away from Γ, VASP relaxed 25 defect structures with PBEsol, and then, with r²SCAN, the best at each charge that the defect held. A relaxation stops, often at its first step in the second functional, once it is predicted to gain under 4 meV more in the first or 8 meV in the second (16 after its first step), and that gain is counted. One that runs out of steps may have up to 50 meV left. The size correction (after Kumagai and Oba) uses a static permittivity of 6.5 to 7.7 by axis. Of the structures in PBEsol, 12 began from random distortions, at charges of +2, +1 and 0. Where PBEsol left other forms near the best there, the lowest few were relaxed in r²SCAN too. That stage found no clearly lower state that is counted.", "Spin–orbit coupling is left out, and could move a level in the 6p shell of Pb by half an eV or more, though hardly one in its 6s shell. No run was made at a negative charge, since the search stops where PBEsol shows no level of the defect's own for more electrons, so such a state isn't ruled out.", "Only the nearest neighbours are listed, so longer bonds may be left out.", "Every value leaves out spin–orbit coupling, which in r²SCAN hardly changes the host's gap.", "The host was relaxed with its symmetry kept. On a coarser k-mesh that both codes took, VASP's gap with the supercell's PAW files differs from our DFT code's in HSE06 by −0.040 eV (−1.0%), and in DD-RSH-CAM by −0.059 eV (−1.0%). The conduction-band bottom is set by our DFT code's gap, so depths below it from VASP's cells would change by as much against VASP's own.", "DD-RSH-CAM's share of exact exchange comes from the electronic permittivity in r²SCAN, and wasn't made self-consistent. Fitted to the screening in the random-phase approximation on r²SCAN's bands, its inverse range is 1.39 Å⁻¹.", "The search can still miss a lower structure. In 91 settled defects of a random sample, twelve further random starting structures at each charge that they held lowered the least energy at some Fermi level by over 0.1 eV in 11, in r²SCAN's first supercell. The median of those falls was 0.4 eV (17% of the gap), and the largest 1.9 eV. Counting unstable charges too, 27 of 424 states fell by over 0.1 eV. This record's values include no such further random structures.", "To scale any error here, 0.1 eV is 2.6% of this crystal's gap in HSE06. The tests and other runs of ours that the methods' notes cite mostly used earlier builds of the programs."], "on r²SCAN": ["Aligned by the mean electrostatic potential, HSE06's valence-band top lies 0.92 eV below r²SCAN's, and its conduction-band bottom 0.29 eV above r²SCAN's, whose gap is 2.66 eV with the supercell's settings. Unless it is said below, a deep level stays put while those edges move, so its depth changes by that edge's shift.", "With r²SCAN, VASP also relaxed the states that are stable or nearly so in a larger supercell, of 160 atoms whose images lie 13.1 Å apart, and corrected them likewise. That changed their energies by −0.05 eV at +2, −0.04 eV at +1 and −0.05 eV at 0. The results include those changes, while the structures and the relaxation that follows a capture are the first cell's. Any other charge takes the change of the nearest one that was repeated. Counting from the valence-band top, the first cell alone gave (+2/+1) at 1.34 eV; (+1/0) at 2.07 eV.", "At a charge of +2, it has 4 O at 2.07 to 2.11 Å, where Zn had 4 O at 1.98 Å. At a charge of +1, with one unpaired electron and 90% of the atoms' spin on one Pb and four O, it has 4 O at 2.18 to 2.23 Å, where Zn had 4 O at 1.98 Å. At a charge of 0, it has 4 O at 2.30 to 2.36 Å, where Zn had 4 O at 1.98 Å.", "These energies put the crystal 51 meV per atom above its competing phases of other formulas, so it is taken as level with them, which narrows the chemical potentials' range or fixes them.", "At a charge of 0 the defect can capture a hole from the valence-band top, which frees 2.06 eV. The atoms then move, by 1.8 amu^½ Å in mass-weighted distance, and give 0.70 eV to phonons, so the emission peaks at 1.36 eV. Of that relaxation, 0.29 eV is the correction for the cell's size, mostly for the ions' polarisation beyond it. The motion and its forces are only those within the cell. By the forces that set off that motion, the phonons' mean energy is 53 meV, and so the Huang–Rhys factor is 13. That makes the band 0.46 eV wide at half its height in the cold, and 0.52 eV at 300 K. The two states' parabolas cross 0.65 eV up, which is the classical barrier to capture without light. Any error in HSE06's gap passes into these energies. Stiff modes rule the phonons' mean energy, so the Huang–Rhys factor is a lower bound. In our tests of an earlier version of this method in GaN, emission peaks were 0.15 to 0.9 eV too low, or 4 to 26% of its gap.", "O₂ is taken as no richer than at 1000 K and 1 bar, and all else is at 0 K. With the Fermi level less than 0.95 eV above the valence-band top its energy is below zero, so it would form until it had pushed the Fermi level back. No growth is in equilibrium with so unstable a crystal. ", "The size correction reaches 1.8 eV in the first supercell, so the energy at a charge of +2 is less sure. HSE06 often makes so wide a gap too narrow, by a few tenths of an eV or, in the widest, by over 2 eV, so levels may lie further from one edge or both than is given, and one just inside the true gap may be missed. The edges' error also passes into the formation energies of charged states, and of those with a shallow or localised carrier.", "The chemical potentials rest on energies at 0 K in r²SCAN, by our DFT code, of the elements, the host and any competing phases, each relaxed within its symmetry and searched for lower magnetic states in small cells. Those phases were picked from lists of known and predicted crystals by earlier calculations and learned potentials' estimates, so one may have been missed. Unmeasured cells that seem to be only the host with a little of the guest weren't counted.", "The formation energy depends only on the difference between the two chemical potentials, and other pairs may give the same."], "on HSE06": ["Our DFT code then relaxed the perfect cell and three of the defect's structures in HSE06, on the same lattice. The perfect cell's atoms moved by up to 0.01 Å, which gained 0.01 eV, and the defect's structures were given the same moves beforehand. The valence-band top and the gap of 3.87 eV are HSE06's by our DFT code for the crystal's own cell, whose atoms were relaxed likewise, but on a k-mesh and with its symmetry kept. That hardly changed the gap.", "At each structure's end our DFT code searched for a lower electronic state, with the net spin free. The atoms were held in that search, so it can miss a state that is lower only once they have moved. For the states that count it found none more than 0.03 eV lower.", "With r²SCAN, VASP also relaxed the states that are stable or nearly so in a larger supercell, of 160 atoms whose images lie 13.1 Å apart, and corrected them likewise. That changed their energies by −0.05 eV at +2, −0.04 eV at +1 and −0.05 eV at 0. HSE06 wasn't run in that cell, and its energies at those charges are given the same changes. Any other charge takes the change of the nearest one that was repeated.", "As the Fermi level rises through the gap, the defect's charge goes from +2 to +1, then 0. (+2/+1) lies 1.46 eV above the valence-band top and 2.40 eV below the conduction-band bottom. (+1/0) lies 2.09 eV above the valence-band top and 1.77 eV below the conduction-band bottom. No negative state was found to be stable in the gap.", "Counting from the valence-band top, the study from r²SCAN's energies, in the same gap, has (+2/+1) at 1.35 eV; (+1/0) at 2.06 eV.", "At a charge of +2, it has 4 O at 2.05 to 2.08 Å, where Zn had 4 O at 1.98 Å. At a charge of +1, with one unpaired electron and 87% of the atoms' spin on one Pb and four O, it has 4 O at 2.17 to 2.20 Å, where Zn had 4 O at 1.98 Å. At a charge of 0, it has 4 O at 2.27 to 2.39 Å, where Zn had 4 O at 1.98 Å.", "The defect's own relaxation in HSE06 gained 0.04 eV at +2, 0.02 eV at +1 and 0.01 eV at 0.", "At a charge of 0 the defect can capture a hole from the valence-band top, which frees 2.09 eV. The atoms then move, by 1.6 amu^½ Å in mass-weighted distance, and give 0.86 eV to phonons, so the emission peaks at 1.23 eV. Of that relaxation, 0.32 eV is the correction for the cell's size, mostly for the ions' polarisation beyond it. The motion and its forces are only those within the cell. By the forces that set off that motion, the phonons' mean energy is 57 meV, and so the Huang–Rhys factor is 15. That makes the band 0.52 eV wide at half its height in the cold, and 0.58 eV at 300 K. The two states' parabolas cross 0.44 eV up, which is the classical barrier to capture without light. Any error in HSE06's gap passes into these energies. Stiff modes rule the phonons' mean energy, so the Huang–Rhys factor is a lower bound. This hybrid's light, as it's calculated here, wasn't checked against measurement.", "HSE06 often makes so wide a gap too narrow, by a few tenths of an eV or, in the widest, by over 2 eV, so levels may lie further from one edge or both than is given, and one just inside the true gap may be missed."], "on DD-RSH-CAM": ["Our DFT code then relaxed the perfect cell and three of the defect's structures in DD-RSH-CAM, on the same lattice. The perfect cell's atoms moved by up to 0.01 Å, which gained 0.01 eV, and the defect's structures were given the same moves beforehand. The valence-band top and the gap of 5.73 eV are DD-RSH-CAM's by our DFT code for the crystal's own cell, whose atoms were relaxed likewise, but on a k-mesh and with its symmetry kept. That widened the gap by 0.01 eV. DD-RSH-CAM's share of exact exchange falls from 100% at short range to 30% at long range, which is the inverse of the crystal's electronic permittivity, and is half way between at 0.3 Å.", "At each structure's end our DFT code searched for a lower electronic state, with the net spin free. The atoms were held in that search, so it can miss a state that is lower only once they have moved. For the states that count it found none more than 0.03 eV lower.", "With r²SCAN, VASP also relaxed the states that are stable or nearly so in a larger supercell, of 160 atoms whose images lie 13.1 Å apart, and corrected them likewise. That changed their energies by −0.05 eV at +2, −0.04 eV at +1 and −0.05 eV at 0. DD-RSH-CAM wasn't run in that cell, and its energies at those charges are given the same changes. Any other charge takes the change of the nearest one that was repeated.", "As the Fermi level rises through the gap, the defect's charge goes from +2 to +1, then 0. (+2/+1) lies 2.83 eV above the valence-band top and 2.91 eV below the conduction-band bottom. (+1/0) lies 3.46 eV above the valence-band top and 2.27 eV below the conduction-band bottom. No negative state was found to be stable in the gap.", "Counting from the valence-band top, the study from r²SCAN's energies, in HSE06's gap of 3.9 eV, has (+2/+1) at 1.35 eV; (+1/0) at 2.06 eV. That puts (+2/+1) 2.51 eV and (+1/0) 1.81 eV below HSE06's conduction-band bottom.", "At a charge of +2, it has 4 O at 2.02 to 2.06 Å, where Zn had 4 O at 1.98 Å. At a charge of +1, with one unpaired electron and 91% of the atoms' spin on one Pb and four O, it has 4 O at 2.15 to 2.19 Å, where Zn had 4 O at 1.98 Å. At a charge of 0, it has 4 O at 2.28 to 2.38 Å, where Zn had 4 O at 1.98 Å.", "The defect's own relaxation in DD-RSH-CAM gained 0.11 eV at +2, 0.04 eV at +1 and 0.03 eV at 0.", "At a charge of +2 the defect can capture an electron from the conduction-band bottom, which frees 2.91 eV. The atoms then move, by 1.6 amu^½ Å in mass-weighted distance, and give 1.11 eV to phonons, so the emission peaks at 1.80 eV. Of that relaxation, 0.32 eV is the correction for the cell's size, mostly for the ions' polarisation beyond it. The motion and its forces are only those within the cell. By the forces that set off that motion, the phonons' mean energy is 71 meV, and so the Huang–Rhys factor is 16. That makes the band 0.66 eV wide at half its height in the cold, and 0.70 eV at 300 K. The two states' parabolas cross 0.73 eV up, which is the classical barrier to capture without light. Any error in DD-RSH-CAM's gap passes into these energies. Stiff modes rule the phonons' mean energy, so the Huang–Rhys factor is a lower bound. This hybrid's light, as it's calculated here, wasn't checked against measurement.", "In our tests on oxides of Zn, Cd or main-group metals, DD-RSH-CAM's gap was usually wider than the measured one, in nine of them by 0.7 eV on average. So this gap may be too wide, and levels may lie nearer one edge or both than is given."]}, "run_times": ["HSE06 single point, with a search for lower states, in our DFT code, 2 runs (64 atoms): 159 to 213 s each on 8 vCPUs (AMD EPYC).", "HSE06 relaxation, with a search for lower states, in our DFT code, 4 runs (64 atoms): 133 to 987 s each on 8 vCPUs (AMD EPYC, Intel Xeon).", "HSE06 band edges of the host in our DFT code (8 atoms): 12 s on 16 vCPUs (AMD EPYC).", "HSE06 relaxation of the host's own cell in our DFT code (8 atoms): 16 s on 8 vCPUs (AMD EPYC).", "HSE06 band edges of the host in our DFT code (8 atoms): 24 s on 8 vCPUs (AMD EPYC).", "DD-RSH-CAM single point, with a search for lower states, in our DFT code, 2 runs (64 atoms): 240 to 674 s each on 8 vCPUs (AMD EPYC, Intel Xeon).", "DD-RSH-CAM relaxation, with a search for lower states, in our DFT code, 4 runs (64 atoms): 191 to 1,050 s each on 8 vCPUs (AMD EPYC, Intel Xeon).", "DD-RSH-CAM band edges of the host in our DFT code (8 atoms): 14 s on 16 vCPUs (AMD EPYC).", "DD-RSH-CAM relaxation of the host's own cell in our DFT code (8 atoms): 81 s on 8 vCPUs (Intel Xeon).", "DD-RSH-CAM band edges of the host in our DFT code (8 atoms): 54 s on 8 vCPUs (Intel Xeon).", "HSE06 single point of a reference in our DFT code, 2 runs (1 to 2 atoms): 18 to 28 s each on 8 vCPUs (AMD EPYC).", "r²SCAN single point, with a search for lower states, in our DFT code, 4 runs (64 atoms): 29 to 130 s each on 8 vCPUs (AMD EPYC, Intel Xeon).", "r²SCAN single point of a reference in our DFT code, 2 runs (1 to 2 atoms): 4 to 6 s each on 8 vCPUs (AMD EPYC).", "G₀W₀ of the host in our DFT code (8 atoms): 10 s on 16 vCPUs (AMD EPYC).", "G₀W₀ of a doped supercell in our DFT code, 2 runs (64 atoms): 114 to 246 s each on 16 vCPUs (Intel Xeon)."]}